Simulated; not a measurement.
{"step": "Al(C2H5)(Cp)* → Al(C2H5)* + (Cp)*", "abbreviations": {"Cp": "cyclopentadienyl, C5H5"}, "face": "NiAl(110)", "about": "Part of a network of reactions for the thermal atomic layer deposition of NiAl on itself. The slab was cut from the crystal at rev-vdW-DF2's lattice (a = 2.881 Å), and is 6.2 Å thick, with its lowest 50% of atoms held and Al and Ni outermost. In rev-vdW-DF2 it had the lowest surface energy of 8 endings of 5 low-index faces that aren't polar, each in its smallest cell, at chemical potentials midway between those of the film's equilibria with its two neighbouring solids. In rev-vdW-DF2's tests of this slab with Cl, CO and an adatom, a finer k-mesh than the energies' moved an energy of adsorption by up to 0.02 eV (1.2%), a wider cell (where the site was the same) by 0.01 eV (1.1%), and more held layers by 0.04 eV (2.9%), where the percentages are of those energies' mean size.", "method": "Plane-wave PAW DFT in our DFT code. rev-vdW-DF2 made the structures and vibrations, from starts that learned potentials proposed, and r²SCAN+rVV10, optB88-vdW and RPBE are single points on those structures. optB88-vdW is close kin to rev-vdW-DF2, so their agreement shows little, and RPBE has no dispersion, so it binds large fragments too weakly. A star marks what is adsorbed. Each fragment is alone in its cell on a clean face, where a film that grows is crowded and rough. Energies are electronic, with no zero-point energy unless they say so. The slab is Al32Ni32, with its lowest 32 atoms held, in a cell of 0.94 nm² by 25 Å, with a dipole correction. Its k-mesh is 2×2 shifted for structures and 3×3 for energies, which are extrapolated from a Gaussian smearing of 0.2 eV. Each energy had a search for lower electronic states. rev-vdW-DF2's also tested for a magnet, and the other methods have spin only where it found one. Wavenumbers are with the slab held still, so by the reduced mass the stretch of a bond to one of its atoms is too low, by up to about half where that atom is much the lighter. Reactants and products are each at their lowest found, and apart, from runs that aren't among those timed here. Atoms count as bonded within 1.22 times the sum of their covalent radii plus 0.1 Å, and hollows of different stacking aren't told apart.", "search": "The learned potential PET-MAD began 32 scans, and refined the lowest, which it also tried at 24 other places. Another learned potential climbed from 32 copies of the lowest tops. DFT tried 4 of the lowest paths, and a lower one may exist. Moves between sites and conformers are taken to be faster than the step. One calculator jumped between all these structures, which is the likely cause of any warning on its trajectory's energy.", "known_errors": ["Against 15 barriers of small molecules on Ru, Rh, Ir and NiAl, derived from measurements (three are those of functionals that match molecular beams, one of them RPBE), the mean absolute error was 0.41 eV (46% of the mean size) in rev-vdW-DF2, 0.50 (55%) in r²SCAN+rVV10, 0.35 (39%) in optB88-vdW and 0.16 (18%) in RPBE. On average rev-vdW-DF2 put the 7 from the gas 0.56 eV (77%) too low, the 5 splittings on the surface 0.29 eV (31%) too low and the 3 recombinations 0.28 eV (22%) too high. In rev-vdW-DF2, 29 differences between them of over 0.2 eV (0.87 on average) were 58% off, and 86% had the right sign. So rev-vdW-DF2 missed our pass mark (0.2 eV and 25%, with differences under 50% off and 85% right in sign). RPBE met it. Trends between faces are barely tested. No measured case had a halogen, a precursor or a large ligand, or was on Mo or a silicide.", "In all 26 whole reactions that were checked against tabulated enthalpies (of metal halides, carbonyls and RuO₄), all four methods put the way from the gaseous precursor to the film too far uphill, by a mean 1.6 to 1.9 eV a molecule (47% to 57% of the mean size). Their spread doesn't show this error, and how it's shared among the steps is unknown.", "A random 162 steps were searched again on PET-MAD alone, about three times as hard and from another seed. In rev-vdW-DF2 its top was over 0.1 eV lower (about 14% of a typical barrier) in 24, and that much higher in 11. Only 10 of the lower ones were converged saddles that lead to the products, and those were at most 0.5 eV lower.", "As a test of the program alone, VASP made r²SCAN+rVV10 single points on the same structures for 1099 steps of smaller fragments without spin. Its barriers differed from our DFT code's by a mean 0.004 eV (0.6% of their mean size), and by at most 0.03."], "outcome": "In DFT a rough band between a minimum of the reactants and one of the products showed no saddle above both, so the top is the highest minimum on it.", "top_above_the_reactants_eV": {"rev-vdW-DF2": 0.24, "r²SCAN+rVV10": 0.15, "optB88-vdW": 0.32, "RPBE": 0.43, "range": "0.28 eV, 98% of their mean size (0.17 eV without RPBE)"}, "reaction_energy_eV": {"rev-vdW-DF2": -0.12, "r²SCAN+rVV10": -0.34, "optB88-vdW": 0.08, "RPBE": 0.07, "range": "0.42 eV, 275% of their mean size (0.42 eV without RPBE)", "signs": "differ"}, "rates": {"about": "By transition-state theory, at kT/h over the highest in free energy of the top and the two sides, with no tunnelling, diffusion or count of equivalent paths. Where two fragments meet, a constant is per site, and is to be multiplied by both coverages. The adsorbate's atoms vibrate harmonically on a rigid slab, with imaginary modes and those under 50 cm⁻¹ raised to that, which understates the entropy of what is loosely bound.", "°C": [200, 300, 400], "forward": {"rev-vdW-DF2_zero_point_change_to_the_top_eV": -0.01, "rev-vdW-DF2_prefactor_over_the_top_at_300_°C_per_s": "5.0e+12", "log10_rate_constant_per_s": {"rev-vdW-DF2": [10.1, 10.6, 11.0], "r²SCAN+rVV10": [11.1, 11.5, 11.7], "optB88-vdW": [9.3, 9.9, 10.4], "RPBE": [8.1, 9.0, 9.6], "range": [3.0, 2.5, 2.1], "range_without_RPBE": [1.8, 1.6, 1.3]}}, "backward": {"rev-vdW-DF2_zero_point_change_to_the_top_eV": 0.0, "rev-vdW-DF2_prefactor_over_the_top_at_300_°C_per_s": "4.2e+13", "log10_rate_constant_per_s": {"rev-vdW-DF2": [9.6, 10.4, 11.0], "r²SCAN+rVV10": [8.3, 9.3, 10.0], "optB88-vdW": [10.9, 11.5, 11.9], "RPBE": [9.6, 10.4, 11.0], "range": [2.6, 2.2, 1.9], "range_without_RPBE": [2.6, 2.2, 1.9]}}}, "in_rev-vdW-DF2": {"apart": {"Al(C2H5)(Cp)*": "Al to 2 Al and 2 Ni", "Al(C2H5)*": "Al to 2 Al and 2 Ni", "(Cp)*": "C to 1 Ni (×2); C to 1 Al; C to 1 Al and 1 Ni (×2)"}, "along_the_path": {"before": {"eV_against_the_top_on_the_structures_mesh": -0.16, "parting_Al1–C15_Å": 2.2, "bonded": "Al to 2 Al and 2 Ni"}, "top": {"eV_against_the_top_on_the_structures_mesh": 0.0, "parting_Al1–C15_Å": 3.02, "bonded": "Al to 2 Al and 2 Ni; C to 1 Al (×2); C to 1 Ni"}, "after": {"eV_against_the_top_on_the_structures_mesh": 0.0, "parting_Al1–C15_Å": 3.02, "bonded": "Al to 2 Al and 2 Ni; C to 1 Al (×2); C to 1 Ni"}}, "at_the_top": {"bonds_to_the_slab_Å": {"Al1–Ni(s)": [2.35, 2.4], "Al1–Al(s)": [2.79, 2.83], "C9–Al(s)": [2.46], "C11–Ni(s)": [2.21], "C17–Al(s)": [2.49]}, "own_bonds_Å": {"Al1–C2": 1.98, "C2–C5": 1.53, "C9–C11": 1.45, "C11–C13": 1.43, "C13–C15": 1.4, "C9–C17": 1.42, "C15–C17": 1.42}, "bader_charge_e": 0.3, "bader_charges_e": {"Al1": 1.54, "C2": -0.66, "C5": 0.03, "C9": -0.26, "C11": -0.14, "C13": -0.08, "C15": -0.09, "C17": -0.19}, "work_function_eV": {"clean": 4.89, "with_it": 4.15}, "d_band_centre_of_the_bonded_atoms_when_clean_eV": -1.53, "largest_move_of_a_slab_atom_Å": 0.15, "wavenumbers_cm-1": "38 52 64 92 106 106 116 143 145 167 206 220 227 276 550 580 583 593 671 734 762 798 809 843 867 905 933 957 984 995 1035 1049 1090 1159 1217 1220 1303 1333 1359 1385 1395 1420 1442 1448 2872 2908 2919 2947 2975 2987 3076 3114 3122 3145", "structure_Å": "Al1 0.00 0.00 1.79; C2 0.56 0.16 3.69; H3 0.40 -0.80 4.19; H4 -0.12 0.88 4.18; C5 2.01 0.62 3.86; H6 2.20 1.58 3.35; H7 2.28 0.75 4.92; H8 2.72 -0.12 3.44; C9 -4.71 -0.61 2.00; H10 -5.73 -1.03 1.87; C11 -4.42 0.80 2.15; H12 -5.21 1.55 2.27; C13 -3.17 0.89 2.84; H14 -2.71 1.83 3.16; C15 -2.70 -0.40 3.08; H16 -1.81 -0.66 3.65; C17 -3.62 -1.34 2.55; H18 -3.56 -2.42 2.66; Al(s) 1.63 -1.29 -0.07; Al(s) -1.80 1.19 -0.04; Ni(s) -0.87 -1.18 -0.10; Ni(s) 0.71 1.12 -0.15; Al(s) -3.35 -1.30 0.07; Ni(s) -4.29 1.12 -0.04"}}, "run_times": ["a search for a fragment's poses with the learned potential PET-MAD (82 atoms): 940 s on 16 vCPUs (AMD EPYC).", "a search for a step's saddles with the learned potential PET-MAD (82 atoms): 1,402 s on 16 vCPUs (AMD EPYC).", "rev-vdW-DF2 search for a saddle and its ends in our DFT code, with the learned potential PET-MAD choosing the steps (82 atoms): 1,681 s on 16 vCPUs (AMD EPYC).", "rev-vdW-DF2 relaxation of a slab in our DFT code (64 atoms): 23 s on 16 vCPUs (AMD EPYC).", "rev-vdW-DF2 single point on a slab in our DFT code, with a search for lower electronic states, 3 runs (64 to 82 atoms): 12 to 266 s each on 16 vCPUs (AMD EPYC).", "r²SCAN+rVV10 single point on a slab in our DFT code, with a search for lower electronic states, 2 runs (64 to 82 atoms): 68 to 121 s each on 16 vCPUs (AMD EPYC).", "optB88-vdW single point on a slab in our DFT code, with a search for lower electronic states, 2 runs (64 to 82 atoms): 25 to 49 s each on 16 vCPUs (AMD EPYC).", "RPBE single point on a slab in our DFT code, with a search for lower electronic states, 2 runs (64 to 82 atoms): 17 to 38 s each on 16 vCPUs (AMD EPYC).", "searches for saddles and their ends with a learned potential, and not DFT (82 atoms): 29 s on one shared H100.", "rev-vdW-DF2 force constants of an adsorbate by finite differences in our DFT code, 3 runs (82 atoms): 422 to 501 s each on 16 vCPUs (AMD EPYC)."]}